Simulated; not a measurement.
{"material": "amorphous Nb₀.₆Sc₀.₄O₂.₁ on 4H-SiC", "family": "amorphous insulators on GaN and silicon carbide", "design": {"channel": "4H-SiC", "host": "Nb", "guest": "Sc", "share": 0.4, "nitrogen": 0}, "what": "one periodic stack of amorphous Nb₀.₆Sc₀.₄O₂.₁ and 4H-SiC(0001), with two interfaces", "formula": "Nb18Sc12C120H24O75Si120", "method": "Quenched from the melt with the learned potential PET-MAD, and partly relaxed in r²SCAN with the channel's inner planes held. The barriers use this stack's line-up, HSE06 edges for the channel, and dielectric-dependent PBE0 edges for the vibrating glass. The channel is two mirrored halves, whose backs are capped with hydrogen and face each other across a gap.", "check_against_measurements": {"summary": "Barriers for holes were compared with 18 photoemission values from three groups, mostly of simple oxides on GaN. A change of insulator within one group's values was 0.63 eV off, against 1.03 eV for predicting no change, but among the metal oxides alone it was hardly better than predicting no change. Barriers for electrons failed the same check (1.6 eV off, no better than no change), and oxynitrides, the interface's own dipole and the other properties are unchecked.", "properties": {"barrier for holes": {"bar": "missed, with an error in a change of 0.63 eV, where 0.5 was allowed and predicting no change gives 1.03", "least_change_taken_as_resolved": "0.65 eV"}}, "failed": {"barrier for electrons": "an error in a change of 1.63 eV, against a bar of 0.50 and 1.60 for predicting no change"}}, "known_limit": "Against 12 measured cases on GaN and SiC, ten of this method's conduction edges were within about 0.8 eV, as often high as low. MgO's was about 3 eV too low, and that of an oxide of Al and Ti 1.5 eV too high. So a change in the barrier for electrons between insulators was no better than predicting none.", "caveats": ["By our own rule, a cell is partly crystallised if its cations' strongest Bragg peak is over half a perfect crystal's. Glassy ones have 0.15 to 0.4 of it, and some lie between.", "The hybrid's gaps of these glasses can miss those of real films by about 2 eV either way. Silica's is 9.9 eV against a measured 8.9 (Afanas'ev and Stesmans, 2000), and MgO's barriers on GaN are 2.3 eV for holes and 0.1 for electrons, against a measured 1.2 and 2.8 (Supardan and colleagues, 2019)."], "quench_ps": 13.8, "partly_crystallised": false, "strongest_bragg_peak_of_the_cations": 0.258, "barriers_ev": {"electrons": -0.142, "holes": 2.304}, "r2scan_gap_at_one_k_point_ev": 1.552, "largest_force_left_ev_angstrom": 0.043, "structure_from_learned_potential": {"lattice_angstrom": [[9.228, 5.328, 0.0], [-9.228, 5.328, 0.0], [0.0, 0.0, 46.785]], "sites_fractional": [["Si", 0.0012, 0.5026, 0.5863], ["Si", 0.1686, 0.8367, 0.5862], ["Si", 0.9979, 0.998, 0.5853], ["Si", 0.1681, 0.3356, 0.5849], ["Si", 0.3328, 0.6685, 0.586], ["Si", 0.3342, 0.1689, 0.5855], ["Si", 0.4987, 0.5015, 0.5847], ["Si", 0.6673, 0.8342, 0.5855], ["Si", 0.4986, 0.9996, 0.5867], ["Si", 0.6693, 0.3342, 0.5851], ["Si", 0.8341, 0.6656, 0.585], ["Si", 0.8347, 0.1632, 0.5872], ["C", 0.1679, 0.6693, 0.5724], ["C", 0.3346, 0.0017, 0.5722], ["C", 0.1658, 0.1669, 0.5725], ["C", 0.3331, 0.5026, 0.5716], ["C", 0.5001, 0.834, 0.5728], ["C", 0.5021, 0.3354, 0.5724], ["C", 0.6668, 0.6677, 0.572], ["C", 0.8327, 0.9992, 0.5718], ["C", 0.6678, 0.1654, 0.5735], ["C", 0.8342, 0.4993, 0.5718], ["C", 0.0015, 0.8335, 0.5723], ["C", 0.9988, 0.3328, 0.5733], ["Si", 0.167, 0.6673, 0.5322], ["Si", 0.3335, 1.0, 0.5321], ["Si", 0.1663, 0.1665, 0.5321], ["Si", 0.3332, 0.5008, 0.5317], ["Si", 0.4998, 0.8334, 0.5322], ["Si", 0.5005, 0.3337, 0.532], ["Si", 0.6666, 0.667, 0.5318], ["Si", 0.833, 0.9999, 0.5319], ["Si", 0.6669, 0.1661, 0.5325], ["Si", 0.8335, 0.4998, 0.5318], ["Si", 0.0005, 0.8334, 0.532], ["Si", 0.9993, 0.333, 0.5325], ["C", 0.1667, 0.5, 0.5186], ["C", 0.3333, 0.8333, 0.5186], ["C", 0.1667, 1.0, 0.5186], ["C", 0.3333, 0.3333, 0.5186], ["C", 0.5, 0.6667, 0.5186], ["C", 0.5, 0.1667, 0.5186], ["C", 0.6667, 0.5, 0.5186], ["C", 0.8333, 0.8333, 0.5186], ["C", 0.6667, 1.0, 0.5186], ["C", 0.8333, 0.3333, 0.5186], ["C", 0.0, 0.6667, 0.5186], ["C", 0.0, 0.1667, 0.5186], ["Si", 0.1667, 0.5, 0.4781], ["Si", 0.3333, 0.8333, 0.4781], ["Si", 0.1667, 1.0, 0.4781], ["Si", 0.3333, 0.3333, 0.4781], ["Si", 0.5, 0.6667, 0.4781], ["Si", 0.5, 0.1667, 0.4781], ["Si", 0.6667, 0.5, 0.4781], ["Si", 0.8333, 0.8333, 0.4781], ["Si", 0.6667, 1.0, 0.4781], ["Si", 0.8333, 0.3333, 0.4781], ["Si", 0.0, 0.6667, 0.4781], ["Si", 0.0, 0.1667, 0.4781], ["C", 0.1667, 0.6667, 0.4646], ["C", 0.3333, 0.0, 0.4646], ["C", 0.1667, 0.1667, 0.4646], ["C", 0.3333, 0.5, 0.4646], ["C", 0.5, 0.8333, 0.4646], ["C", 0.5, 0.3333, 0.4646], ["C", 0.6667, 0.6667, 0.4646], ["C", 0.8333, 0.0, 0.4646], ["C", 0.6667, 0.1667, 0.4646], ["C", 0.8333, 0.5, 0.4646], ["C", 0.0, 0.8333, 0.4646], ["C", 0.0, 0.3333, 0.4646], ["Si", 0.1667, 0.6667, 0.4243], ["Si", 0.3333, 0.0, 0.4243], ["Si", 0.1667, 0.1667, 0.4243], ["Si", 0.3333, 0.5, 0.4243], ["Si", 0.5, 0.8333, 0.4243], ["Si", 0.5, 0.3333, 0.4243], ["Si", 0.6667, 0.6667, 0.4243], ["Si", 0.8333, 0.0, 0.4243], ["Si", 0.6667, 0.1667, 0.4243], ["Si", 0.8333, 0.5, 0.4243], ["Si", 0.0, 0.8333, 0.4243], ["Si", 0.0, 0.3333, 0.4243], ["C", 1.0, 0.5, 0.411], ["C", 0.1667, 0.8333, 0.411], ["C", 0.0, 0.0, 0.411], ["C", 0.1667, 0.3333, 0.411], ["C", 0.3333, 0.6667, 0.411], ["C", 0.3333, 0.1667, 0.411], ["C", 0.5, 0.5, 0.411], ["C", 0.6667, 0.8333, 0.411], ["C", 0.5, 1.0, 0.411], ["C", 0.6667, 0.3333, 0.411], ["C", 0.8333, 0.6667, 0.411], ["C", 0.8333, 0.1667, 0.411], ["Si", 1.0, 0.5, 0.3705], ["Si", 0.1667, 0.8333, 0.3705], ["Si", 0.0, 0.0, 0.3705], ["Si", 0.1667, 0.3333, 0.3705], ["Si", 0.3333, 0.6667, 0.3705], ["Si", 0.3333, 0.1667, 0.3705], ["Si", 0.5, 0.5, 0.3705], ["Si", 0.6667, 0.8333, 0.3705], ["Si", 0.5, 1.0, 0.3705], ["Si", 0.6667, 0.3333, 0.3705], ["Si", 0.8333, 0.6667, 0.3705], ["Si", 0.8333, 0.1667, 0.3705], ["C", 0.1667, 0.6667, 0.357], ["C", 0.3333, 0.0, 0.357], ["C", 0.1667, 0.1667, 0.357], ["C", 0.3333, 0.5, 0.357], ["C", 0.5, 0.8333, 0.357], ["C", 0.5, 0.3333, 0.357], ["C", 0.6667, 0.6667, 0.357], ["C", 0.8333, 0.0, 0.357], ["C", 0.6667, 0.1667, 0.357], ["C", 0.8333, 0.5, 0.357], ["C", 0.0, 0.8333, 0.357], ["C", 0.0, 0.3333, 0.357], ["H", 0.1667, 0.6667, 0.3341], ["H", 0.3333, 0.0, 0.3341], ["H", 0.1667, 0.1667, 0.3341], ["H", 0.3333, 0.5, 0.3341], ["H", 0.5, 0.8333, 0.3341], ["H", 0.5, 0.3333, 0.3341], ["H", 0.6667, 0.6667, 0.3341], ["H", 0.8333, 0.0, 0.3341], ["H", 0.6667, 0.1667, 0.3341], ["H", 0.8333, 0.5, 0.3341], ["H", 0.0, 0.8333, 0.3341], ["H", 0.0, 0.3333, 0.3341], ["Si", 0.9994, 0.4956, 0.0037], ["Si", 0.1633, 0.8339, 0.001], ["Si", 0.0008, 0.0049, 0.9986], ["Si", 0.1685, 0.3332, 0.999], ["Si", 0.3271, 0.6658, 0.9981], ["Si", 0.3374, 0.1677, 0.998], ["Si", 0.5044, 0.5032, 0.998], ["Si", 0.6675, 0.8343, 0.9984], ["Si", 0.5019, 0.0034, 0.9993], ["Si", 0.6671, 0.3334, 0.9994], ["Si", 0.8332, 0.6719, 0.9998], ["Si", 0.8363, 0.1701, 0.0004], ["C", 0.1651, 0.6677, 0.0141], ["C", 0.3329, 0.9997, 0.0125], ["C", 0.1704, 0.1671, 0.0123], ["C", 0.3351, 0.503, 0.0115], ["C", 0.4975, 0.8329, 0.0112], ["C", 0.5009, 0.3339, 0.0125], ["C", 0.6669, 0.6689, 0.0135], ["C", 0.8336, 0.0019, 0.0129], ["C", 0.668, 0.1684, 0.0133], ["C", 0.8323, 0.5014, 0.0131], ["C", 0.9998, 0.8374, 0.0131], ["C", 0.0023, 0.3317, 0.015], ["Si", 0.167, 0.6672, 0.0542], ["Si", 0.3333, 0.0003, 0.0535], ["Si", 0.1676, 0.1667, 0.0531], ["Si", 0.3341, 0.5009, 0.0528], ["Si", 0.4995, 0.8328, 0.0528], ["Si", 0.4999, 0.3334, 0.0532], ["Si", 0.6665, 0.667, 0.0535], ["Si", 0.8335, 0.0002, 0.0534], ["Si", 0.6668, 0.1669, 0.0537], ["Si", 0.8322, 0.5001, 0.0538], ["Si", 0.9997, 0.8344, 0.0537], ["Si", 0.0005, 0.3324, 0.0545], ["C", 0.1667, 0.5, 0.0672], ["C", 0.3333, 0.8333, 0.0672], ["C", 0.1667, 1.0, 0.0672], ["C", 0.3333, 0.3333, 0.0672], ["C", 0.5, 0.6667, 0.0672], ["C", 0.5, 0.1667, 0.0672], ["C", 0.6667, 0.5, 0.0672], ["C", 0.8333, 0.8333, 0.0672], ["C", 0.6667, 1.0, 0.0672], ["C", 0.8333, 0.3333, 0.0672], ["C", 0.0, 0.6667, 0.0672], ["C", 0.0, 0.1667, 0.0672], ["Si", 0.1667, 0.5, 0.1076], ["Si", 0.3333, 0.8333, 0.1076], ["Si", 0.1667, 1.0, 0.1076], ["Si", 0.3333, 0.3333, 0.1076], ["Si", 0.5, 0.6667, 0.1076], ["Si", 0.5, 0.1667, 0.1076], ["Si", 0.6667, 0.5, 0.1076], ["Si", 0.8333, 0.8333, 0.1076], ["Si", 0.6667, 1.0, 0.1076], ["Si", 0.8333, 0.3333, 0.1076], ["Si", 0.0, 0.6667, 0.1076], ["Si", 0.0, 0.1667, 0.1076], ["C", 0.1667, 0.6667, 0.1211], ["C", 0.3333, 0.0, 0.1211], ["C", 0.1667, 0.1667, 0.1211], ["C", 0.3333, 0.5, 0.1211], ["C", 0.5, 0.8333, 0.1211], ["C", 0.5, 0.3333, 0.1211], ["C", 0.6667, 0.6667, 0.1211], ["C", 0.8333, 0.0, 0.1211], ["C", 0.6667, 0.1667, 0.1211], ["C", 0.8333, 0.5, 0.1211], ["C", 0.0, 0.8333, 0.1211], ["C", 0.0, 0.3333, 0.1211], ["Si", 0.1667, 0.6667, 0.1615], ["Si", 0.3333, 0.0, 0.1615], ["Si", 0.1667, 0.1667, 0.1615], ["Si", 0.3333, 0.5, 0.1615], ["Si", 0.5, 0.8333, 0.1615], ["Si", 0.5, 0.3333, 0.1615], ["Si", 0.6667, 0.6667, 0.1615], ["Si", 0.8333, 0.0, 0.1615], ["Si", 0.6667, 0.1667, 0.1615], ["Si", 0.8333, 0.5, 0.1615], ["Si", 0.0, 0.8333, 0.1615], ["Si", 0.0, 0.3333, 0.1615], ["C", 1.0, 0.5, 0.1748], ["C", 0.1667, 0.8333, 0.1748], ["C", 0.0, 0.0, 0.1748], ["C", 0.1667, 0.3333, 0.1748], ["C", 0.3333, 0.6667, 0.1748], ["C", 0.3333, 0.1667, 0.1748], ["C", 0.5, 0.5, 0.1748], ["C", 0.6667, 0.8333, 0.1748], ["C", 0.5, 1.0, 0.1748], ["C", 0.6667, 0.3333, 0.1748], ["C", 0.8333, 0.6667, 0.1748], ["C", 0.8333, 0.1667, 0.1748], ["Si", 1.0, 0.5, 0.2153], ["Si", 0.1667, 0.8333, 0.2153], ["Si", 0.0, 0.0, 0.2153], ["Si", 0.1667, 0.3333, 0.2153], ["Si", 0.3333, 0.6667, 0.2153], ["Si", 0.3333, 0.1667, 0.2153], ["Si", 0.5, 0.5, 0.2153], ["Si", 0.6667, 0.8333, 0.2153], ["Si", 0.5, 1.0, 0.2153], ["Si", 0.6667, 0.3333, 0.2153], ["Si", 0.8333, 0.6667, 0.2153], ["Si", 0.8333, 0.1667, 0.2153], ["C", 0.1667, 0.6667, 0.2287], ["C", 0.3333, 0.0, 0.2287], ["C", 0.1667, 0.1667, 0.2287], ["C", 0.3333, 0.5, 0.2287], ["C", 0.5, 0.8333, 0.2287], ["C", 0.5, 0.3333, 0.2287], ["C", 0.6667, 0.6667, 0.2287], ["C", 0.8333, 0.0, 0.2287], ["C", 0.6667, 0.1667, 0.2287], ["C", 0.8333, 0.5, 0.2287], ["C", 0.0, 0.8333, 0.2287], ["C", 0.0, 0.3333, 0.2287], ["H", 0.1667, 0.6667, 0.2516], ["H", 0.3333, 0.0, 0.2516], ["H", 0.1667, 0.1667, 0.2516], ["H", 0.3333, 0.5, 0.2516], ["H", 0.5, 0.8333, 0.2516], ["H", 0.5, 0.3333, 0.2516], ["H", 0.6667, 0.6667, 0.2516], ["H", 0.8333, 0.0, 0.2516], ["H", 0.6667, 0.1667, 0.2516], ["H", 0.8333, 0.5, 0.2516], ["H", 0.0, 0.8333, 0.2516], ["H", 0.0, 0.3333, 0.2516], ["Nb", 0.7468, 0.8518, 0.7104], ["O", 0.8263, 0.6584, 0.6192], ["O", 0.1702, 0.8004, 0.7264], ["O", 0.1781, 0.8452, 0.6216], ["O", 0.3836, 0.8556, 0.8567], ["Nb", 0.0636, 0.0754, 0.7762], ["O", 0.5371, 0.3341, 0.9164], ["O", 0.1463, 0.8159, 0.9645], ["O", 0.995, 0.3256, 0.9159], ["Sc", 0.1368, 0.6688, 0.6474], ["O", 0.2186, 0.0794, 0.7944], ["O", 0.6875, 0.2001, 0.9162], ["O", 0.6531, 0.4875, 0.67], ["O", 0.4929, 0.1337, 0.8283], ["Sc", 0.6482, 0.6839, 0.8722], ["O", 0.0407, 0.0138, 0.9063], ["O", 0.893, 0.9255, 0.795], ["O", 0.8632, 0.8444, 0.8573], ["O", 0.4933, 0.6492, 0.664], ["O", 0.0851, 0.0688, 0.7338], ["O", 0.6951, 0.967, 0.6742], ["O", 0.332, 0.6705, 0.6219], ["O", 0.6791, 0.3323, 0.6207], ["Nb", 0.8712, 0.0188, 0.6498], ["O", 0.7239, 0.0458, 0.7992], ["O", 0.8486, 0.1926, 0.9655], ["O", 0.0767, 0.2405, 0.7813], ["O", 0.0086, 0.5178, 0.6205], ["Sc", 0.9625, 0.6653, 0.7192], ["Nb", 0.5198, 0.2897, 0.7496], ["Sc", 0.5123, 0.4909, 0.702], ["Sc", 0.8269, 0.8538, 0.9381], ["O", 0.5075, 0.0261, 0.9646], ["Nb", 0.3802, 0.3006, 0.8894], ["O", 0.7349, 0.679, 0.9104], ["Sc", 0.3309, 0.0298, 0.6467], ["O", 0.5258, 0.5056, 0.9638], ["O", 0.8653, 0.7847, 0.723], ["Nb", 0.3206, 0.4852, 0.6477], ["O", 0.0244, 0.1235, 0.6734], ["Nb", 0.1221, 0.6565, 0.944], ["O", 0.4897, 0.9903, 0.6219], ["Nb", 0.6855, 0.3334, 0.6604], ["O", 0.9171, 0.532, 0.9261], ["O", 0.9821, 0.9925, 0.62], ["Nb", 0.6238, 0.0219, 0.7624], ["O", 0.1887, 0.3557, 0.6197], ["Nb", 0.4876, 0.1435, 0.9352], ["O", 0.9711, 0.4856, 0.73], ["Nb", 0.295, 0.891, 0.8853], ["Sc", 0.3782, 0.2148, 0.8192], ["O", 0.6449, 0.2051, 0.7557], ["O", 0.3359, 0.861, 0.6713], ["O", 0.1893, 0.7175, 0.9065], ["O", 0.8209, 0.8298, 0.6694], ["Nb", 0.8033, 0.957, 0.8275], ["Sc", 0.5101, 0.8512, 0.6509], ["O", 0.6738, 0.3328, 0.9634], ["Sc", 0.5279, 0.9772, 0.8258], ["O", 0.0043, 0.4833, 0.9685], ["O", 0.1842, 0.5223, 0.6689], ["Nb", 0.8595, 0.3328, 0.9369], ["Sc", 0.0598, 0.1898, 0.9339], ["O", 0.9863, 0.1076, 0.8451], ["O", 0.3375, 0.1698, 0.6198], ["O", 0.8396, 0.1436, 0.6223], ["O", 0.468, 0.9646, 0.9117], ["O", 0.358, 0.1615, 0.9627], ["O", 0.4986, 0.4664, 0.8678], ["O", 0.246, 0.3147, 0.9089], ["O", 0.668, 0.836, 0.6212], ["O", 0.3636, 0.3228, 0.7255], ["O", 0.7006, 0.0424, 0.8575], ["O", 0.5754, 0.6909, 0.7166], ["O", 0.7592, 0.9823, 0.7392], ["O", 0.0009, 0.6087, 0.6811], ["O", 0.8187, 0.0253, 0.9165], ["O", 0.148, 0.8924, 0.8628], ["O", 0.0995, 0.3195, 0.7095], ["O", 0.4905, 0.5094, 0.6197], ["Nb", 0.1879, 0.1881, 0.7041], ["O", 0.243, 0.0581, 0.6854], ["O", 0.8357, 0.6839, 0.9648], ["Sc", 0.6823, 0.5211, 0.9391], ["O", 0.6299, 0.7893, 0.833], ["O", 0.5249, 0.1724, 0.6706], ["O", 0.2627, 0.1812, 0.8571], ["Nb", 0.0523, 0.004, 0.8681], ["Nb", 0.3373, 0.944, 0.7116], ["O", 0.9961, 0.0089, 0.9635], ["O", 0.1609, 0.3227, 0.9649], ["O", 0.494, 0.935, 0.7252], ["Nb", 0.6573, 0.9933, 0.8966], ["O", 0.377, 0.0991, 0.7363], ["O", 0.6767, 0.837, 0.9641], ["O", 0.8363, 0.3103, 0.6775], ["O", 0.4623, 0.9151, 0.7831], ["O", 0.576, 0.7994, 0.8918], ["Nb", 0.015, 0.426, 0.6973], ["O", 0.3299, 0.3602, 0.6738], ["Sc", 0.683, 0.6625, 0.6436], ["O", 0.3413, 0.0891, 0.9026], ["O", 0.6446, 0.4467, 0.7267], ["O", 0.4898, 0.3421, 0.7843], ["O", 0.2858, 0.6619, 0.9628]]}, "structure_after_r2scan": {"lattice_angstrom": [[9.228, 5.328, 0.0], [-9.228, 5.328, 0.0], [0.0, 0.0, 46.785]], "sites_fractional": [["Si", 0.9999, 0.5005, 0.5864], ["Si", 0.1679, 0.8355, 0.5862], ["Si", 0.9977, 0.9967, 0.5854], ["Si", 0.1677, 0.3341, 0.5851], ["Si", 0.3323, 0.6668, 0.586], ["Si", 0.3336, 0.1675, 0.5857], ["Si", 0.4983, 0.4997, 0.5849], ["Si", 0.6674, 0.8332, 0.5856], ["Si", 0.4985, 0.9986, 0.5868], ["Si", 0.6685, 0.3329, 0.5851], ["Si", 0.8338, 0.6641, 0.5853], ["Si", 0.8342, 0.1624, 0.5872], ["C", 0.1671, 0.6677, 0.5727], ["C", 0.3343, 0.0007, 0.5725], ["C", 0.1655, 0.1657, 0.5727], ["C", 0.3329, 0.5012, 0.5718], ["C", 0.5, 0.8329, 0.5731], ["C", 0.5014, 0.334, 0.5726], ["C", 0.6665, 0.6664, 0.5723], ["C", 0.8326, 0.9984, 0.572], ["C", 0.6674, 0.1645, 0.5736], ["C", 0.8337, 0.4982, 0.572], ["C", 0.0008, 0.8324, 0.5725], ["C", 0.9987, 0.3318, 0.5735], ["Si", 0.1668, 0.667, 0.5322], ["Si", 0.3335, 0.9999, 0.5321], ["Si", 0.1662, 0.1662, 0.5321], ["Si", 0.3332, 0.5006, 0.5317], ["Si", 0.4998, 0.8331, 0.5322], ["Si", 0.5004, 0.3335, 0.532], ["Si", 0.6666, 0.6668, 0.5319], ["Si", 0.8331, 0.9998, 0.5319], ["Si", 0.6669, 0.1659, 0.5324], ["Si", 0.8335, 0.4996, 0.5319], ["Si", 0.0004, 0.8331, 0.5321], ["Si", 0.9993, 0.3327, 0.5324], ["C", 0.1667, 0.5, 0.5186], ["C", 0.3333, 0.8333, 0.5186], ["C", 0.1667, 1.0, 0.5186], ["C", 0.3333, 0.3333, 0.5186], ["C", 0.5, 0.6667, 0.5186], ["C", 0.5, 0.1667, 0.5186], ["C", 0.6667, 0.5, 0.5186], ["C", 0.8333, 0.8333, 0.5186], ["C", 0.6667, 1.0, 0.5186], ["C", 0.8333, 0.3333, 0.5186], ["C", 0.0, 0.6667, 0.5186], ["C", 0.0, 0.1667, 0.5186], ["Si", 0.1667, 0.5, 0.4781], ["Si", 0.3333, 0.8333, 0.4781], ["Si", 0.1667, 1.0, 0.4781], ["Si", 0.3333, 0.3333, 0.4781], ["Si", 0.5, 0.6667, 0.4781], ["Si", 0.5, 0.1667, 0.4781], ["Si", 0.6667, 0.5, 0.4781], ["Si", 0.8333, 0.8333, 0.4781], ["Si", 0.6667, 1.0, 0.4781], ["Si", 0.8333, 0.3333, 0.4781], ["Si", 0.0, 0.6667, 0.4781], ["Si", 0.0, 0.1667, 0.4781], ["C", 0.1667, 0.6667, 0.4646], ["C", 0.3333, 0.0, 0.4646], ["C", 0.1667, 0.1667, 0.4646], ["C", 0.3333, 0.5, 0.4646], ["C", 0.5, 0.8333, 0.4646], ["C", 0.5, 0.3333, 0.4646], ["C", 0.6667, 0.6667, 0.4646], ["C", 0.8333, 0.0, 0.4646], ["C", 0.6667, 0.1667, 0.4646], ["C", 0.8333, 0.5, 0.4646], ["C", 0.0, 0.8333, 0.4646], ["C", 0.0, 0.3333, 0.4646], ["Si", 0.1667, 0.6667, 0.4243], ["Si", 0.3333, 0.0, 0.4243], ["Si", 0.1667, 0.1667, 0.4243], ["Si", 0.3333, 0.5, 0.4243], ["Si", 0.5, 0.8333, 0.4243], ["Si", 0.5, 0.3333, 0.4243], ["Si", 0.6667, 0.6667, 0.4243], ["Si", 0.8333, 0.0, 0.4243], ["Si", 0.6667, 0.1667, 0.4243], ["Si", 0.8333, 0.5, 0.4243], ["Si", 0.0, 0.8333, 0.4243], ["Si", 0.0, 0.3333, 0.4243], ["C", 1.0, 0.5, 0.411], ["C", 0.1667, 0.8333, 0.411], ["C", 0.0, 0.0, 0.411], ["C", 0.1667, 0.3333, 0.411], ["C", 0.3333, 0.6667, 0.411], ["C", 0.3333, 0.1667, 0.411], ["C", 0.5, 0.5, 0.411], ["C", 0.6667, 0.8333, 0.411], ["C", 0.5, 1.0, 0.411], ["C", 0.6667, 0.3333, 0.411], ["C", 0.8333, 0.6667, 0.411], ["C", 0.8333, 0.1667, 0.411], ["Si", 1.0, 0.5, 0.3705], ["Si", 0.1667, 0.8333, 0.3705], ["Si", 0.0, 0.0, 0.3705], ["Si", 0.1667, 0.3333, 0.3705], ["Si", 0.3333, 0.6667, 0.3705], ["Si", 0.3333, 0.1667, 0.3705], ["Si", 0.5, 0.5, 0.3705], ["Si", 0.6667, 0.8333, 0.3705], ["Si", 0.5, 1.0, 0.3705], ["Si", 0.6667, 0.3333, 0.3705], ["Si", 0.8333, 0.6667, 0.3705], ["Si", 0.8333, 0.1667, 0.3705], ["C", 0.1667, 0.6667, 0.357], ["C", 0.3333, 0.0, 0.357], ["C", 0.1667, 0.1667, 0.357], ["C", 0.3333, 0.5, 0.357], ["C", 0.5, 0.8333, 0.357], ["C", 0.5, 0.3333, 0.357], ["C", 0.6667, 0.6667, 0.357], ["C", 0.8333, 0.0, 0.357], ["C", 0.6667, 0.1667, 0.357], ["C", 0.8333, 0.5, 0.357], ["C", 0.0, 0.8333, 0.357], ["C", 0.0, 0.3333, 0.357], ["H", 0.1667, 0.6667, 0.3341], ["H", 0.3333, 0.0, 0.3341], ["H", 0.1667, 0.1667, 0.3341], ["H", 0.3333, 0.5, 0.3341], ["H", 0.5, 0.8333, 0.3341], ["H", 0.5, 0.3333, 0.3341], ["H", 0.6667, 0.6667, 0.3341], ["H", 0.8333, 0.0, 0.3341], ["H", 0.6667, 0.1667, 0.3341], ["H", 0.8333, 0.5, 0.3341], ["H", 0.0, 0.8333, 0.3341], ["H", 0.0, 0.3333, 0.3341], ["Si", 0.9987, 0.4948, 0.004], ["Si", 0.1619, 0.8316, 0.0014], ["Si", 0.9997, 0.0033, 0.9991], ["Si", 0.167, 0.3317, 0.9995], ["Si", 0.3267, 0.6645, 0.9986], ["Si", 0.3363, 0.1663, 0.9985], ["Si", 0.5035, 0.5019, 0.9984], ["Si", 0.6665, 0.8333, 0.9989], ["Si", 0.501, 0.0022, 0.9993], ["Si", 0.666, 0.3323, 0.9997], ["Si", 0.8319, 0.6708, 0.0001], ["Si", 0.8354, 0.1694, 0.0009], ["C", 0.1646, 0.6666, 0.0144], ["C", 0.332, 0.9982, 0.0126], ["C", 0.1695, 0.1659, 0.0125], ["C", 0.3342, 0.5016, 0.0117], ["C", 0.497, 0.8323, 0.0113], ["C", 0.4999, 0.3327, 0.0127], ["C", 0.6658, 0.6679, 0.0138], ["C", 0.8328, 0.0012, 0.0131], ["C", 0.6668, 0.1671, 0.0134], ["C", 0.8318, 0.5007, 0.0131], ["C", 0.999, 0.8361, 0.0133], ["C", 0.0016, 0.3311, 0.0152], ["Si", 0.1669, 0.6669, 0.0544], ["Si", 0.333, 0.9999, 0.0535], ["Si", 0.1674, 0.1663, 0.0532], ["Si", 0.3339, 0.5006, 0.0529], ["Si", 0.4993, 0.8327, 0.0529], ["Si", 0.4997, 0.3331, 0.0533], ["Si", 0.6663, 0.6669, 0.0536], ["Si", 0.8333, 0.0001, 0.0534], ["Si", 0.6665, 0.1666, 0.0537], ["Si", 0.832, 0.4999, 0.0538], ["Si", 0.9995, 0.8341, 0.0537], ["Si", 0.0004, 0.3322, 0.0546], ["C", 0.1667, 0.5, 0.0672], ["C", 0.3333, 0.8333, 0.0672], ["C", 0.1667, 1.0, 0.0672], ["C", 0.3333, 0.3333, 0.0672], ["C", 0.5, 0.6667, 0.0672], ["C", 0.5, 0.1667, 0.0672], ["C", 0.6667, 0.5, 0.0672], ["C", 0.8333, 0.8333, 0.0672], ["C", 0.6667, 1.0, 0.0672], ["C", 0.8333, 0.3333, 0.0672], ["C", 0.0, 0.6667, 0.0672], ["C", 0.0, 0.1667, 0.0672], ["Si", 0.1667, 0.5, 0.1076], ["Si", 0.3333, 0.8333, 0.1076], ["Si", 0.1667, 1.0, 0.1076], ["Si", 0.3333, 0.3333, 0.1076], ["Si", 0.5, 0.6667, 0.1076], ["Si", 0.5, 0.1667, 0.1076], ["Si", 0.6667, 0.5, 0.1076], ["Si", 0.8333, 0.8333, 0.1076], ["Si", 0.6667, 1.0, 0.1076], ["Si", 0.8333, 0.3333, 0.1076], ["Si", 0.0, 0.6667, 0.1076], ["Si", 0.0, 0.1667, 0.1076], ["C", 0.1667, 0.6667, 0.1211], ["C", 0.3333, 0.0, 0.1211], ["C", 0.1667, 0.1667, 0.1211], ["C", 0.3333, 0.5, 0.1211], ["C", 0.5, 0.8333, 0.1211], ["C", 0.5, 0.3333, 0.1211], ["C", 0.6667, 0.6667, 0.1211], ["C", 0.8333, 0.0, 0.1211], ["C", 0.6667, 0.1667, 0.1211], ["C", 0.8333, 0.5, 0.1211], ["C", 0.0, 0.8333, 0.1211], ["C", 0.0, 0.3333, 0.1211], ["Si", 0.1667, 0.6667, 0.1615], ["Si", 0.3333, 0.0, 0.1615], ["Si", 0.1667, 0.1667, 0.1615], ["Si", 0.3333, 0.5, 0.1615], ["Si", 0.5, 0.8333, 0.1615], ["Si", 0.5, 0.3333, 0.1615], ["Si", 0.6667, 0.6667, 0.1615], ["Si", 0.8333, 0.0, 0.1615], ["Si", 0.6667, 0.1667, 0.1615], ["Si", 0.8333, 0.5, 0.1615], ["Si", 0.0, 0.8333, 0.1615], ["Si", 0.0, 0.3333, 0.1615], ["C", 1.0, 0.5, 0.1748], ["C", 0.1667, 0.8333, 0.1748], ["C", 0.0, 0.0, 0.1748], ["C", 0.1667, 0.3333, 0.1748], ["C", 0.3333, 0.6667, 0.1748], ["C", 0.3333, 0.1667, 0.1748], ["C", 0.5, 0.5, 0.1748], ["C", 0.6667, 0.8333, 0.1748], ["C", 0.5, 1.0, 0.1748], ["C", 0.6667, 0.3333, 0.1748], ["C", 0.8333, 0.6667, 0.1748], ["C", 0.8333, 0.1667, 0.1748], ["Si", 1.0, 0.5, 0.2153], ["Si", 0.1667, 0.8333, 0.2153], ["Si", 0.0, 0.0, 0.2153], ["Si", 0.1667, 0.3333, 0.2153], ["Si", 0.3333, 0.6667, 0.2153], ["Si", 0.3333, 0.1667, 0.2153], ["Si", 0.5, 0.5, 0.2153], ["Si", 0.6667, 0.8333, 0.2153], ["Si", 0.5, 1.0, 0.2153], ["Si", 0.6667, 0.3333, 0.2153], ["Si", 0.8333, 0.6667, 0.2153], ["Si", 0.8333, 0.1667, 0.2153], ["C", 0.1667, 0.6667, 0.2287], ["C", 0.3333, 0.0, 0.2287], ["C", 0.1667, 0.1667, 0.2287], ["C", 0.3333, 0.5, 0.2287], ["C", 0.5, 0.8333, 0.2287], ["C", 0.5, 0.3333, 0.2287], ["C", 0.6667, 0.6667, 0.2287], ["C", 0.8333, 0.0, 0.2287], ["C", 0.6667, 0.1667, 0.2287], ["C", 0.8333, 0.5, 0.2287], ["C", 0.0, 0.8333, 0.2287], ["C", 0.0, 0.3333, 0.2287], ["H", 0.1667, 0.6667, 0.2516], ["H", 0.3333, 0.0, 0.2516], ["H", 0.1667, 0.1667, 0.2516], ["H", 0.3333, 0.5, 0.2516], ["H", 0.5, 0.8333, 0.2516], ["H", 0.5, 0.3333, 0.2516], ["H", 0.6667, 0.6667, 0.2516], ["H", 0.8333, 0.0, 0.2516], ["H", 0.6667, 0.1667, 0.2516], ["H", 0.8333, 0.5, 0.2516], ["H", 0.0, 0.8333, 0.2516], ["H", 0.0, 0.3333, 0.2516], ["Nb", 0.7443, 0.8469, 0.7102], ["O", 0.8269, 0.6571, 0.6196], ["O", 0.1668, 0.7967, 0.7266], ["O", 0.178, 0.8429, 0.6217], ["O", 0.3742, 0.8252, 0.8577], ["Nb", 0.0465, 0.0509, 0.7747], ["O", 0.5331, 0.3303, 0.9168], ["O", 0.1416, 0.8086, 0.9651], ["O", 0.9978, 0.3282, 0.9171], ["Sc", 0.1366, 0.6646, 0.6464], ["O", 0.1952, 0.0452, 0.7935], ["O", 0.6844, 0.1954, 0.9169], ["O", 0.6562, 0.4852, 0.6713], ["O", 0.4633, 0.0932, 0.8326], ["Sc", 0.6451, 0.6827, 0.8733], ["O", 0.0385, 0.0063, 0.9062], ["O", 0.8787, 0.9077, 0.7953], ["O", 0.8587, 0.8368, 0.8574], ["O", 0.493, 0.6468, 0.6643], ["O", 0.0817, 0.066, 0.7325], ["O", 0.6935, 0.962, 0.6747], ["O", 0.3311, 0.6674, 0.6222], ["O", 0.6752, 0.3303, 0.6207], ["Nb", 0.8685, 0.0155, 0.6491], ["O", 0.7188, 0.0385, 0.7999], ["O", 0.8468, 0.1922, 0.9659], ["O", 0.0641, 0.2145, 0.7833], ["O", 0.0049, 0.5113, 0.6209], ["Sc", 0.9598, 0.6605, 0.7181], ["Nb", 0.5119, 0.2789, 0.7505], ["Sc", 0.5114, 0.4838, 0.7027], ["Sc", 0.8235, 0.8504, 0.9388], ["O", 0.5033, 0.0218, 0.9644], ["Nb", 0.3769, 0.2964, 0.8892], ["O", 0.7334, 0.6772, 0.9109], ["Sc", 0.332, 0.0272, 0.646], ["O", 0.5241, 0.5031, 0.9643], ["O", 0.8639, 0.7817, 0.7235], ["Nb", 0.3215, 0.4825, 0.6473], ["O", 0.0198, 0.1196, 0.6735], ["Nb", 0.1227, 0.6531, 0.9443], ["O", 0.4895, 0.9885, 0.6221], ["Nb", 0.6868, 0.3312, 0.6601], ["O", 0.9116, 0.5287, 0.927], ["O", 0.9814, 0.989, 0.6204], ["Nb", 0.6167, 0.0092, 0.7628], ["O", 0.187, 0.3523, 0.6201], ["Nb", 0.4828, 0.1404, 0.9354], ["O", 0.9722, 0.4836, 0.7295], ["Nb", 0.2968, 0.886, 0.8842], ["Sc", 0.3557, 0.177, 0.819], ["O", 0.6339, 0.1918, 0.7581], ["O", 0.3369, 0.8575, 0.6715], ["O", 0.1845, 0.7208, 0.9069], ["O", 0.8197, 0.8262, 0.6697], ["Nb", 0.801, 0.9544, 0.8276], ["Sc", 0.5106, 0.8478, 0.6505], ["O", 0.6716, 0.3305, 0.9637], ["Sc", 0.5176, 0.9481, 0.8267], ["O", 0.0028, 0.4829, 0.9689], ["O", 0.1862, 0.52, 0.6689], ["Nb", 0.8576, 0.3315, 0.9372], ["Sc", 0.0579, 0.1866, 0.9346], ["O", 0.9802, 0.0993, 0.8453], ["O", 0.3364, 0.1683, 0.6202], ["O", 0.8372, 0.1413, 0.6225], ["O", 0.4659, 0.9625, 0.911], ["O", 0.3556, 0.1587, 0.963], ["O", 0.4963, 0.4675, 0.8696], ["O", 0.2455, 0.3091, 0.9098], ["O", 0.6696, 0.8349, 0.6216], ["O", 0.3598, 0.3146, 0.726], ["O", 0.6989, 0.0409, 0.8583], ["O", 0.5757, 0.6849, 0.7173], ["O", 0.7561, 0.9727, 0.7405], ["O", 0.0022, 0.6062, 0.6806], ["O", 0.8218, 0.029, 0.9174], ["O", 0.1493, 0.8904, 0.862], ["O", 0.1012, 0.319, 0.7097], ["O", 0.4906, 0.5071, 0.6201], ["Nb", 0.1861, 0.1844, 0.7029], ["O", 0.244, 0.0543, 0.6852], ["O", 0.8318, 0.6823, 0.9652], ["Sc", 0.6792, 0.5183, 0.9395], ["O", 0.622, 0.7923, 0.8347], ["O", 0.5268, 0.1718, 0.6711], ["O", 0.2559, 0.1768, 0.857], ["Nb", 0.0477, 0.9943, 0.8682], ["Nb", 0.334, 0.9359, 0.7111], ["O", 0.9944, 0.0063, 0.9639], ["O", 0.1578, 0.3195, 0.9655], ["O", 0.4884, 0.9258, 0.7262], ["Nb", 0.6596, 0.9954, 0.8973], ["O", 0.375, 0.0916, 0.7358], ["O", 0.6746, 0.836, 0.9645], ["O", 0.8351, 0.3059, 0.6778], ["O", 0.4577, 0.8961, 0.7838], ["O", 0.5786, 0.8005, 0.8943], ["Nb", 0.016, 0.423, 0.6968], ["O", 0.3301, 0.3578, 0.674], ["Sc", 0.6833, 0.6587, 0.644], ["O", 0.3388, 0.0861, 0.9029], ["O", 0.6393, 0.4407, 0.7291], ["O", 0.4744, 0.3165, 0.7861], ["O", 0.2848, 0.6598, 0.9633]]}, "definitions": "The barrier for holes is the channel's valence edge less the insulator's, and that for electrons is the insulator's conduction edge less the channel's. By our own rule, the glass's valence edge passes over one filled level for every 20 anions, which in oxides usually puts it 0.2 to 0.7 eV under the highest, and with nitrogen can put it further. Its conduction edge passes over up to as many empty levels that are spread over fewer than ten atoms.", "run_times": ["r²SCAN and HSE06 on the channel's crystal (8 atoms): 8 s on 16 vCPUs (Intel Xeon).", "melt, quench and vibrations of the glass with PET-MAD, 6 runs (99 atoms): 2,027 to 2,210 s each on 4 vCPUs (AMD EPYC).", "r²SCAN relaxation of the glass in the DFT code, 6 runs (99 atoms): 274 to 519 s each on 16 vCPUs (AMD EPYC, Intel Xeon).", "levels of the glass in the DFT code, once with HSE06 and twice with dielectric-dependent PBE0, 6 runs (99 atoms): 221 to 609 s each on 16 vCPUs (AMD EPYC, Intel Xeon).", "melt and quench of the insulator on the channel with PET-MAD, 10 runs (273 atoms): 717 to 2,547 s each on 16 vCPUs (AMD EPYC, Intel Xeon).", "r²SCAN relaxation of the stack in the DFT code, 10 runs (369 atoms): 213 to 732 s each on 16 vCPUs (AMD EPYC, Intel Xeon)."]}